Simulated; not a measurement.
{"formula": "Mn3VI8", "space_group": "R-3m", "property": "electric field gradients and quadrupole couplings", "method": {"name": "r²SCAN+U+rVV10 (U = 1.7 eV on Mn and 1 eV on V)", "program": "dft", "known_error": "In our tests on 74 crystals, none a known magnet or with a U, 83 quadrupole couplings lay typically 10% from the measured ones, but small ones can be far off, and in four salts with nearly degenerate d orbitals Fe's Mössbauer splittings were mostly 1.6 to 3 times too large."}, "notes": ["The gradients are for atoms at rest. Vzz is the tensor's principal value of largest size. A coupling is the size of eQVzz/h, for the isotope's tabulated quadrupole moment Q (Stone, IAEA, INDC(NDS)-0833, 2021). A site's number counts its element's sites in the structure's order.", "Spin–orbit coupling is left out, which can move the gradients at and beside I. In our tests it moved some heavy elements' by next to nothing, and Bi's in Bi₂Se₃ by over half.", "The gradients are those of the magnetic state, whose order, uneven filling of the orbitals or slight distortion can give a site a gradient or an asymmetry that the structure's symmetry forbids. Where it makes a site's atoms differ, the largest is given. An NQR line leaves out the hyperfine field of that order, which would split it.", "The remaining notes are on the crystal's structure and ground state.", "In our tests on five chlorides and bromides, the gap in r²SCAN with a U was up to 1.5 eV too narrow.", "With spin–orbit coupling a gap in r²SCAN+U+rVV10 is usually too narrow, so it needn't be nearer the real one than the gap without.", "r²SCAN+U+rVV10 can choose the wrong magnetic order, or give one to a crystal that really has none."], "caution": "The crystal's structure or ground state is in some doubt; see the notes after the results.", "values": {"sites": {"Mn": {"Vzz_1e21_V_per_m2": 0.145, "asymmetry": 0.61, "isotope": "55Mn", "quadrupole_coupling_size_MHz": 1.16, "highest_NQR_line_MHz": 0.327}, "V": {"Vzz_1e21_V_per_m2": 0.138, "asymmetry": 0.0, "isotope": "51V", "quadrupole_coupling_size_MHz": 0.173, "highest_NQR_line_MHz": 0.037}, "I1": {"Vzz_1e21_V_per_m2": -3.85, "asymmetry": 0.0, "Vzz_axis": "along c", "isotope": "127I", "quadrupole_coupling_size_MHz": 64.0, "highest_NQR_line_MHz": 19.2}, "I2": {"Vzz_1e21_V_per_m2": -5.15, "asymmetry": 0.54, "Vzz_axis": "at 61° to its shortest bond (to V)", "isotope": "127I", "quadrupole_coupling_size_MHz": 85.7, "highest_NQR_line_MHz": 24.5}}}, "structure": {"cell": {"a": 8.266, "c": 20.533}, "sites": [["Mn", "9d", 0.5, 0, 0.5], ["V", "3b", 0, 0, 0.5], ["I", "6c", 0, 0, 0.2482], ["I", "18h", 0.1645, 0.8355, 0.5802]], "relaxed_in": "r²SCAN+U+rVV10 (U = 1.7 eV on Mn and 1 eV on V)", "starting_structure": "a guess, made by putting other elements into another crystal's structure, and relaxing or resizing it with learned potentials"}, "ground_state": {"method": "r²SCAN+U+rVV10", "program": "dft", "energy_above_hull_meV_per_atom": 0, "magnetic_order": "antiferromagnetic"}, "notes_on_the_results": {"notes": ["By Löwdin's projections, I1's p orbital along the axis of Vzz holds 1.86 electrons, and the two across it 1.83 each on average; I2's p orbital along the axis of Vzz holds 1.85 electrons, and the two across it 1.81 each on average. These counts move charge from anions to cations, so they compare only between sites with like neighbours, and to about 0.03 electron. In our tests an imbalance of under 0.2 electron followed the gradient poorly.", "The remaining notes are on the crystal's structure and ground state.", "The ground state's band edges weren't searched for again with spin–orbit coupling, so its gap with that may be too wide."]}, "run_times": {"this_property": ["r²SCAN+U+rVV10 single point with electric field gradients (24 atoms, 49 k-points, spin-polarised): 48 s on 16 vCPUs (Intel Xeon).", "r²SCAN+U+rVV10 single point (24 atoms, 49 k-points, spin-polarised): 62 s on 16 vCPUs (Intel Xeon).", "Together these used 29 vCPU-minutes."]}}